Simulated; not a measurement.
{"formula": "Ni5PdSe8", "space_group": "F-43m", "property": "magnetic ground state among collinear orders", "method": {"name": "r²SCAN", "program": "dft", "known_error": "On metals of V to Ni other than oxides and halides in our tests, it told rightly whether a magnet has a net moment or is an antiferromagnet in 82 of 96, made strong magnets' net moments 14% too large on average, and gave moments to 13 of 22 that have no magnetic order. Its competing phases and elements may have used any of our builds. Put on one zero, their energies agreed within 0.13 meV per atom in nine of ten, but about one magnetic run in fifty ended in another state."}, "notes": ["The moments are spins alone, and a site's is that within a sphere whose radius is about 0.4 of its atom's shortest bond.", "A label such as Ni1 counts that element's sites, in the structure's order.", "The polarisation is averaged over about 0.1 eV.", "Moments that are too large can reverse the polarisation's sign, as they do in iron.", "In our tests r²SCAN made most magnetic metals' net moments too large, a few by over half. A weak moment can be several times too large, and even a large one may not be real.", "Without a U, r²SCAN can turn an insulating sulfide or selenide with moments into a metal, as r²SCAN did GaV₄S₈ in our tests, though most such metals had no gap in HSE06 either."], "caution": "Some of these results are doubtful; see the notes after them.", "structure": {"cell": {"a": 10.059}, "sites": [["Ni", "4a", 0, 0, 0], ["Ni", "16e", 0.6253, 0.6253, 0.6253], ["Pd", "4c", 0.25, 0.25, 0.25], ["Se", "16e", 0.3886, 0.3886, 0.3886], ["Se", "16e", 0.8665, 0.8665, 0.8665]], "relaxed_in": "r²SCAN", "starting_structure": "a calculated one from the Alexandria database"}, "values": {"magnetic_order": "ferrimagnetic", "kind_of_order_is_decided_in_this_method": true, "net_moment_μB_per_formula_unit": 0.93, "magnetisation_T": 0.043, "site_moments_μB": {"Ni1": -0.4, "Ni2": 0.39, "Pd": -0.09}, "spin_polarisation_at_fermi_level_percent": 44, "list_of_orders": [{"order": "the ground state's order (spins opposed in none of the Ni2–Ni2 pairs at 3.55 Å, all of the Ni1–Ni2 pairs at 4.17 Å and all at 6.54 Å)", "energy_meV_per_magnetic_atom": 0}, {"order": "spins opposed in all of the Ni1–Ni2 pairs at 4.17 Å and none at 6.54 Å (0.3 μB on only 2/5 of the Ni)", "energy_meV_per_magnetic_atom": 3.7}, {"order": "spins opposed in 2/3 of the Ni2–Ni2 pairs at 3.55 Å (0.2 μB on only 4/5 of the Ni)", "energy_meV_per_magnetic_atom": 9.6}]}, "ground_state": {"method": "r²SCAN", "program": "dft", "energy_above_hull_meV_per_atom": 13}, "notes_on_the_results": {"notes": ["By their coarse meshes of k-points, the list's energies can be several meV off.", "Spins are parallel out to 3.56 Å, and opposed in all of the Ni1–Ni2 pairs at 4.17 Å. DFT often gives a metal weak moments that the real one lacks, so this one's may not be real.", "This is the lowest state found from 11 collinear starts. The list's distances and energies, per Ni, are from rougher runs with fewer k-points, on the structure relaxed from parallel spins. Some spins of a parallel start turned over by themselves, so there is no relaxed parallel state to compare with. The list leaves out the state without moments, which lies at +11.3."]}}